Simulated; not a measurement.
{"material": "amorphous SiO₂/largely crystalline HfO₂ with an oxide layer of 50% Ce and 50% Gd", "family": "dipole layers between amorphous silica and largely crystalline hafnia", "design": {"dopant": "Ce", "codopant": "Gd", "share": 50}, "added_cations_1e14_per_cm2": {"Ce": 3.63, "Gd": 3.63}, "method": "Learned potentials made this structure. NEP89 quenched the two films, and PET-MAD relaxed them, and then, with every mass set to 25 u, melted the middle of the stack at 5000 K, held it at 3200 K for 4.5 ps, cooled it to 1400 K in 9 ps and then to 100 K, and relaxed it. r²SCAN in VASP at 420 eV (PAW, Γ point, dipole correction) then relaxed it for up to 12 steps, towards 0.12 eV/Å. Atoms tagged 0 stayed where the potentials put them, and those tagged 2 moved as one body. A threshold shift is the vacuum step of a blank, which is the same stack with a layer of HfO₂, less this stack's. The learned potential is poor for open 4f shells, so it melted Y in place of Gd, and only the DFT relaxation tells the two apart. There Gd is trivalent, with its 4f electrons held in the core, so their levels are left out of the gap. Our DFT code has no PAW file of Eu, Gd or Yb with 4f in the core, so VASP calculated these cells. The undoped ones are our DFT code's.", "check_against_measurements": "This method missed its check: for six elements, differences between mean shifts were 0.32 V off, where 0.25 was allowed and predicting no change gives 0.44. That supports a large change's direction, and not its size. The other quantities are unchecked. No measured shift was compared for Ce. Measured with Gd alone, in other stacks: about −0.35 V from a cap of unknown dose, though +0.11 V without the gate's silicon overlayer (Caraveo-Frescas et al., Applied Physics Letters, 2012).", "limits": "There is no silicon channel, gate metal or fixed charge, and the layer was put at the interface by hand. The potentials have no explicit long-range electrostatics. PET-MAD's energies favour large dipoles more than r²SCAN's do, so it probably exaggerates differences between layers. The slab's free faces can set its gap. The melt's height is fixed by an assumed volume for each oxide, which the added thickness mostly repeats.", "note": "This is one small glass. Its step scatters from glass to glass by 0.6 to 1.2 V, depending on the layer, so only the mean of many is a prediction. A state's shares are of its weight inside VASP's PAW spheres, and another division would give other shares.", "zero_of_the_shifts": "The blank only adds HfO₂ to HfO₂, which should shift nothing, yet its vacuum step lies 0.26 ± 0.05 V from that of the stack with no layer, for an unknown cause. So the zero of these shifts is unsure by about that much, and those from the blank were mostly more negative than the measured ones.", "threshold_shift_of_all_cells_V": {"mean": -0.372, "standard_error": 0.061, "cells": 125, "mean_from_the_stack_with_no_layer": -0.116}, "r2SCAN": {"vacuum_step_hafnia_less_silica_eV": -0.167, "slab_gap_eV": 1.371, "highest_filled_state_shares": {"O": 0.94, "Si": 0.0, "Hf": 0.06, "Ce": 0.0, "Gd": 0.0}, "lowest_empty_state_shares": {"O": 0.01, "Si": 0.0, "Hf": 0.0, "Ce": 0.99, "Gd": 0.0}, "threshold_shift_V": -1.004, "largest_force_left_eV_per_angstrom": 0.138, "dopants": {"Ce": {"effective_coordination_number": 4.64, "oxygen_bond_angstrom": 2.209, "share_of_its_oxygens_on_Si": 0.37, "share_of_its_oxygens_on_Hf": 0.47}, "Gd": {"effective_coordination_number": 5.97, "oxygen_bond_angstrom": 2.343, "share_of_its_oxygens_on_Si": 0.29, "share_of_its_oxygens_on_Hf": 0.67}}, "Si_O_Si_bridges": 42, "oxygens_on_one_Si": 11, "O_O_bonds": 0}, "structure_from_the_learned_potentials": {"cell_angstrom": [10.5, 10.5, 29.0], "elements": "O O O O O Si Si O O O O O O O Si O O Si O O O Si Si Si Si O O Si O O O Si O Si O O O O O O O Si O O O Si O Si O O Si Si O O Si O Si O O Si Si O O O Si O Si O O Si O Si Hf Hf Hf Hf Hf O O O O Hf O O Hf O Hf Hf Hf O O O O Hf O Hf O O O O O O O O O O O O O O O Hf Hf O Hf O Hf O O O Hf O Hf O O O O Hf O Hf O Hf Hf Hf O O O O O O O O O Hf Ce O O O O Gd O O Gd Ce O O O O O Gd Ce Gd O Ce O O", "tags": "1110111100111110000111101000101100000110110110000100000100101100011000012121212121222121221112221112222122112112122122121111221111112122122122111111111111111111111111", "positions_angstrom": [[3.466, 0.948, 12.638], [10.38, 0.286, 9.788], [2.456, 4.545, 9.752], [6.349, 4.383, 5.594], [6.818, 9.013, 9.07], [2.332, 10.445, 13.223], [3.678, 3.852, 10.548], [2.254, 7.85, 10.448], [3.03, 7.819, 5.947], [0.044, 4.913, 8.325], [1.165, 2.287, 10.735], [9.877, 2.925, 12.482], [4.834, 8.733, 10.897], [7.443, 5.412, 11.303], [1.19, 0.66, 10.658], [4.617, 9.996, 6.115], [5.6, 1.878, 5.601], [1.66, 4.864, 8.381], [2.139, 3.711, 7.349], [3.028, 5.988, 13.662], [6.536, 0.441, 10.838], [10.424, 3.335, 11.036], [2.455, 8.968, 9.292], [7.954, 4.515, 5.859], [6.417, 5.058, 10.115], [3.749, 8.804, 8.296], [10.024, 2.492, 7.28], [2.183, 3.877, 5.728], [6.591, 3.482, 9.564], [4.959, 3.397, 7.674], [2.977, 8.963, 13.554], [8.833, 2.52, 13.639], [3.728, 3.622, 5.298], [8.817, 10.15, 5.995], [9.662, 0.844, 5.263], [1.021, 2.878, 5.133], [1.15, 9.013, 8.293], [5.655, 2.285, 12.512], [6.524, 6.327, 9.05], [2.187, 6.271, 7.786], [9.476, 1.979, 15.019], [4.107, 2.392, 12.991], [5.723, 0.973, 8.073], [9.521, 8.341, 9.66], [2.492, 10.499, 9.92], [6.803, 7.678, 8.146], [1.872, 5.429, 5.319], [10.202, 9.527, 8.777], [5.679, 7.827, 6.977], [6.032, 10.195, 13.282], [5.149, 3.364, 6.046], [10.038, 2.383, 5.652], [9.385, 9.998, 7.496], [8.171, 4.303, 7.474], [5.798, 0.552, 6.491], [4.251, 2.464, 9.901], [9.48, 3.697, 8.222], [8.848, 3.365, 5.112], [1.125, 10.45, 12.13], [4.233, 8.568, 6.782], [5.959, 9.572, 10.285], [9.363, 3.185, 9.758], [7.244, 10.468, 6.112], [8.555, 5.945, 5.342], [9.135, 7.288, 6.061], [3.364, 3.54, 12.098], [5.494, 2.47, 8.854], [8.223, 7.359, 7.42], [0.26, 7.228, 6.239], [1.817, 6.752, 6.275], [8.934, 8.699, 5.26], [6.549, 0.932, 12.451], [0.834, 1.446, 23.451], [5.437, 4.778, 19.571], [3.428, 3.196, 22.366], [2.433, 6.507, 18.634], [8.677, 6.696, 22.343], [3.773, 3.194, 20.207], [2.312, 4.945, 22.071], [7.064, 8.172, 15.327], [7.557, 4.947, 22.058], [2.537, 3.237, 18.602], [4.799, 3.2, 23.84], [7.241, 10.191, 23.876], [6.093, 1.445, 23.462], [8.69, 10.266, 20.246], [3.429, 6.698, 22.364], [3.251, 1.368, 15.993], [8.675, 10.196, 22.342], [1.986, 3.194, 23.888], [8.648, 5.954, 15.728], [1.476, 4.787, 19.382], [3.931, 4.96, 18.173], [6.094, 4.946, 23.46], [10.044, 3.196, 23.818], [0.838, 4.944, 23.453], [3.993, 2.744, 14.557], [8.732, 7.823, 17.788], [9.045, 7.039, 12.831], [4.839, 1.452, 21.881], [4.839, 8.446, 21.88], [7.242, 6.696, 23.874], [1.984, 6.697, 23.88], [3.566, 10.314, 20.276], [7.558, 8.446, 22.056], [10.086, 1.45, 21.862], [8.904, 1.993, 17.677], [9.132, 3.29, 20.149], [10.086, 8.45, 21.863], [6.941, 4.87, 18.09], [1.165, 1.812, 19.18], [6.095, 8.444, 23.458], [9.721, 8.598, 19.6], [7.242, 3.197, 23.876], [0.838, 8.447, 23.451], [3.545, 6.768, 20.286], [3.427, 10.199, 22.363], [4.798, 10.199, 23.835], [3.137, 8.525, 18.333], [1.983, 10.197, 23.884], [10.151, 6.88, 16.746], [8.922, 6.696, 20.26], [5.1, 1.351, 19.754], [5.924, 10.082, 19.311], [10.045, 6.697, 23.818], [4.798, 6.698, 23.84], [3.798, 1.487, 18.131], [4.762, 8.525, 19.75], [4.471, 7.459, 15.91], [5.402, 8.785, 14.539], [4.345, 10.234, 15.642], [9.973, 5.074, 19.69], [8.675, 3.197, 22.343], [2.008, 10.398, 18.926], [2.31, 1.449, 22.068], [10.086, 4.945, 21.865], [10.211, 10.228, 18.198], [2.313, 8.45, 22.07], [4.836, 4.951, 21.88], [0.951, 9.434, 20.146], [10.042, 10.202, 23.817], [7.557, 1.446, 22.065], [5.849, 6.941, 19.156], [9.635, 1.391, 19.451], [3.601, 7.073, 12.109], [7.942, 3.78, 14.135], [0.274, 4.903, 11.132], [1.791, 0.612, 14.6], [1.898, 0.091, 16.912], [7.328, 5.928, 13.77], [0.511, 7.1, 18.75], [8.024, 1.31, 12.907], [3.759, 5.159, 15.596], [6.715, 6.862, 17.016], [4.824, 5.061, 10.613], [5.497, 7.243, 13.177], [9.849, 4.857, 17.684], [5.996, 5.286, 15.557], [1.946, 6.441, 16.617], [2.559, 8.584, 15.937], [8.296, 3.752, 16.591], [10.305, 0.198, 16.088], [0.287, 8.528, 15.779], [9.53, 6.66, 11.006], [6.238, 2.946, 19.616], [2.524, 3.242, 16.612]]}, "structure_after_r2SCAN": {"cell_angstrom": [10.5, 10.5, 29.0], "elements": "O O O O O Si Si O O O O O O O Si O O Si O O O Si Si Si Si O O Si O O O Si O Si O O O O O O O Si O O O Si O Si O O Si Si O O Si O Si O O Si Si O O O Si O Si O O Si O Si Hf Hf Hf Hf Hf O O O O Hf O O Hf O Hf Hf Hf O O O O Hf O Hf O O O O O O O O O O O O O O O Hf Hf O Hf O Hf O O O Hf O Hf O O O O Hf O Hf O Hf Hf Hf O O O O O O O O O Hf Ce O O O O Gd O O Gd Ce O O O O O Gd Ce Gd O Ce O O", "tags": "1110111100111110000111101000101100000110110110000100000100101100011000012121212121222121221112221112222122112112122122121111221111112122122122111111111111111111111111", "positions_angstrom": [[3.335, 0.99, 12.606], [10.364, 0.328, 9.729], [2.453, 4.563, 9.754], [6.349, 4.383, 5.594], [6.792, 8.995, 9.098], [2.224, 10.446, 13.165], [3.667, 3.857, 10.547], [2.217, 7.889, 10.428], [3.03, 7.819, 5.947], [0.044, 4.913, 8.325], [1.139, 2.316, 10.747], [9.83, 2.966, 12.496], [4.764, 8.722, 10.883], [7.425, 5.433, 11.267], [1.165, 0.694, 10.61], [4.617, 9.996, 6.115], [5.6, 1.878, 5.601], [1.66, 4.864, 8.381], [2.139, 3.711, 7.349], [2.727, 6.065, 13.682], [6.397, 0.472, 10.813], [10.395, 3.366, 11.054], [2.456, 9.003, 9.282], [7.954, 4.515, 5.859], [6.402, 5.055, 10.086], [3.749, 8.804, 8.296], [10.024, 2.492, 7.28], [2.183, 3.877, 5.728], [6.586, 3.472, 9.561], [4.959, 3.397, 7.674], [2.906, 8.977, 13.468], [8.711, 2.558, 13.59], [3.728, 3.622, 5.298], [8.817, 10.15, 5.995], [9.662, 0.844, 5.263], [1.021, 2.878, 5.133], [1.15, 9.013, 8.293], [5.543, 2.306, 12.548], [6.504, 6.31, 9.013], [2.187, 6.271, 7.786], [9.273, 1.99, 14.988], [3.992, 2.41, 13.01], [5.723, 0.973, 8.073], [9.511, 8.354, 9.661], [2.482, 10.547, 9.878], [6.803, 7.678, 8.146], [1.872, 5.429, 5.319], [10.202, 9.527, 8.777], [5.679, 7.827, 6.977], [5.938, 10.23, 13.277], [5.149, 3.364, 6.046], [10.038, 2.383, 5.652], [9.385, 9.998, 7.496], [8.171, 4.303, 7.474], [5.798, 0.552, 6.491], [4.228, 2.47, 9.896], [9.48, 3.697, 8.222], [8.848, 3.365, 5.112], [1.051, 10.416, 12.041], [4.233, 8.568, 6.782], [5.88, 9.57, 10.272], [9.348, 3.206, 9.763], [7.244, 10.468, 6.112], [8.555, 5.945, 5.342], [9.135, 7.288, 6.061], [3.321, 3.596, 12.101], [5.482, 2.462, 8.859], [8.223, 7.359, 7.42], [0.26, 7.228, 6.239], [1.817, 6.752, 6.275], [8.934, 8.699, 5.26], [6.442, 0.961, 12.426], [0.464, 1.51, 23.344], [5.029, 4.831, 19.513], [3.058, 3.26, 22.259], [2.047, 6.526, 18.575], [8.306, 6.76, 22.236], [3.385, 3.241, 20.115], [1.942, 5.009, 21.964], [6.809, 8.229, 15.283], [7.187, 5.011, 21.951], [2.151, 3.241, 18.525], [4.429, 3.264, 23.732], [6.871, 10.254, 23.769], [5.723, 1.508, 23.355], [8.41, 10.292, 20.151], [3.059, 6.762, 22.256], [2.965, 1.367, 15.97], [8.304, 10.26, 22.235], [1.615, 3.258, 23.78], [8.344, 5.959, 15.67], [1.103, 4.77, 19.291], [3.541, 4.997, 18.099], [5.724, 5.01, 23.352], [9.673, 3.26, 23.711], [0.468, 5.007, 23.346], [3.813, 2.736, 14.575], [8.452, 7.888, 17.67], [8.914, 7.115, 12.843], [4.468, 1.516, 21.774], [4.469, 8.51, 21.772], [6.872, 6.76, 23.767], [1.614, 6.76, 23.773], [3.148, 10.364, 20.173], [7.188, 8.509, 21.948], [9.715, 1.513, 21.754], [8.44, 1.977, 17.627], [8.757, 3.337, 20.061], [9.716, 8.514, 21.756], [6.555, 4.926, 18.047], [0.808, 1.812, 19.12], [5.725, 8.507, 23.351], [9.376, 8.58, 19.502], [6.872, 3.261, 23.769], [0.467, 8.511, 23.344], [3.167, 6.807, 20.192], [3.057, 10.263, 22.255], [4.428, 10.263, 23.727], [2.843, 8.518, 18.19], [1.613, 10.26, 23.776], [9.843, 6.852, 16.667], [8.546, 6.735, 20.157], [4.705, 1.402, 19.684], [5.528, 10.14, 19.274], [9.674, 6.761, 23.71], [4.428, 6.762, 23.732], [3.452, 1.53, 18.037], [4.374, 8.574, 19.662], [4.279, 7.467, 15.848], [5.167, 8.846, 14.487], [4.113, 10.275, 15.588], [9.616, 5.113, 19.61], [8.305, 3.261, 22.236], [1.602, 10.362, 18.826], [1.94, 1.512, 21.961], [9.716, 5.008, 21.758], [9.952, 10.305, 18.197], [1.943, 8.514, 21.963], [4.466, 5.015, 21.773], [0.753, 9.021, 19.85], [9.672, 10.266, 23.709], [7.187, 1.509, 21.958], [5.458, 7.004, 19.075], [9.264, 1.463, 19.384], [3.455, 7.031, 12.085], [7.773, 3.799, 14.035], [0.252, 4.937, 11.131], [1.603, 0.557, 14.526], [1.599, 0.073, 16.829], [7.136, 5.96, 13.735], [0.085, 6.956, 18.636], [7.939, 1.361, 12.785], [3.468, 5.109, 15.572], [6.375, 6.906, 16.969], [4.82, 5.052, 10.599], [5.301, 7.263, 13.148], [9.441, 4.811, 17.603], [5.756, 5.219, 15.512], [1.623, 6.433, 16.564], [2.301, 8.557, 15.849], [7.878, 3.765, 16.552], [9.971, 0.136, 16.042], [-0.0, 8.485, 15.704], [9.471, 6.693, 11.056], [5.821, 2.999, 19.512], [2.16, 3.22, 16.529]]}, "run_times": ["melt and quench of 2 cells with the learned potential PET-MAD, 64 runs (166 atoms): 2,301 to 6,951 s each on 4 vCPUs (AMD EPYC, Intel Xeon).", "r²SCAN relaxation in VASP, 128 runs (166 atoms): 1,410 to 22,341 s each on 16 vCPUs (AMD EPYC, Intel Xeon).", "HSE06 single point in VASP, 4 runs (166 atoms): 1,555 to 2,785 s each on 16 vCPUs (AMD EPYC, Intel Xeon)."]}